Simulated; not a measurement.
{"formula": "Ba3Sc2F12", "space_group": "P4/mbm", "property": "dielectric response", "method": {"name": "r²SCAN perturbation theory, at 0 K", "program": "dft", "known_error": "In our tests against measurements, in r²SCAN, electronic permittivities under 5, in transition metals' compounds, were typically 10% off (4 crystals), and static ones under 20 were 4% off (85, mostly measured at room temperature)."}, "notes": ["The indices and the reflectance, at normal incidence, hold well below the gap and above the vibrations, and the polarisability is by Clausius and Mossotti's relation. A single permittivity is a mean over directions, and the single index and the reflectance follow from the mean electronic permittivity. The principal indices are listed lowest first, and the birefringence is their spread.", "Tensors have x along a and y in the plane of a and b, and a Born tensor is that of the atom at its site's listed position, with a row for each direction of the field. An element's sites are numbered in the structure's order.", "The listed frequencies are harmonic, at Γ and transverse, with each degenerate set given once. Stability away from Γ wasn't calculated.", "The remaining notes are on the crystal's structure and ground state.", "The gap of a halide in r²SCAN is typically 25 to 35% too narrow, by our tests."], "structure": {"cell": {"a": 9.49, "c": 5.575}, "sites": [["Ba", "2a", 0, 0, 0], ["Ba", "4h", 0.1792, 0.6792, 0.5], ["Sc", "4g", 0.3681, 0.8681, 0], ["F", "4f", 0, 0.5, 0.2177], ["F", "4g", 0.2124, 0.7124, 0], ["F", "16l", 0.0567, 0.2298, 0.2527]], "relaxed_in": "r²SCAN", "starting_structure": "a calculated one from the Materials Cloud three-dimensional crystals database, as copied in the data set Massive Atomic Diversity"}, "values": {"static_permittivity": 10.8, "electronic_permittivity": 2.47, "ionic_permittivity": 8.31, "refractive_index": 1.57, "principal_refractive_indices": [1.568, 1.571, 1.571], "birefringence": 0.003, "reflectance_below_the_gap": 0.049, "electronic_polarisability_Å3_per_formula_unit": 19.7, "static_permittivity_tensor": [[11.5, 0, 0], [0, 11.5, 0], [0, 0, 9.35]], "electronic_permittivity_tensor": [[2.47, 0, 0], [0, 2.47, 0], [0, 0, 2.46]], "born_charges_e": [{"site": "Ba1", "mean": 2.66, "tensor": [[2.96, 0, 0], [0, 2.96, 0], [0, 0, 2.07]]}, {"site": "Ba2", "mean": 2.7, "tensor": [[2.53, 0.08, 0], [0.08, 2.53, 0], [0, 0, 3.05]]}, {"site": "Sc", "mean": 3.49, "tensor": [[3.55, 0.08, 0], [0.08, 3.55, 0], [0, 0, 3.36]]}, {"site": "F1", "mean": -1.23, "tensor": [[-1.29, 0.29, 0], [0.29, -1.29, 0], [0, 0, -1.11]]}, {"site": "F2", "mean": -1.24, "tensor": [[-1.25, -0.34, 0], [-0.34, -1.25, 0], [0, 0, -1.23]]}, {"site": "F3", "mean": -1.26, "tensor": [[-1.21, -0.14, 0.17], [-0.13, -1.3, 0.1], [0.17, 0.14, -1.28]]}], "infrared_active_frequencies_cm-1": [63, 82, 87, 104, 114, 128, 154, 161, 174, 196, 237, 253, 286, 287, 311, 312, 322, 338, 396, 423, 463, 476], "permittivity_that_each_adds": [0.61, 0.04, 0.03, 1.92, 1.18, 1.65, 0.21, 0.15, 0.03, 0.15, 0.51, 0.28, 0.01, 0.34, 0.21, 0.04, 0.07, 0.07, 0.35, 0.39, 0.08, 0.0], "other_optical_frequencies_cm-1": [47, 70, 76, 84, 90, 98, 108, 113, 116, 124, 126, 133, 139, 154, 160, 164, 170, 176, 188, 197, 214, 218, 228, 231, 244, 249, 264, 272, 282, 290, 303, 303, 308, 312, 317, 320, 331, 332, 333, 350, 352, 356, 370, 407, 409, 417, 419, 427, 478, 484, 507], "highest_polar_longitudinal_frequency_cm-1": 533}, "ground_state": {"method": "r²SCAN", "program": "dft", "energy_above_hull_meV_per_atom": 0, "magnetic_order": "none"}, "notes_on_the_results": {"notes": ["Of the 8.31 that the ions add to the mean permittivity, 1.92 comes from the vibration at 104 cm⁻¹ (kinetic energy 48% Ba and 48% F), 1.65 from that at 128 cm⁻¹ (48% Ba and 43% F) and 1.18 from that at 114 cm⁻¹ (68% Ba, 21% F and 11% Sc). The lowest vibration that adds 0.1 or more is at 63 cm⁻¹ (57% Ba, 29% F and 14% Sc), and adds 0.61. The polar vibrations' mean frequency, weighted by what each adds and taken over inverse squares, is 120 cm⁻¹.", "The lowest optical vibration's kinetic energy is 53% F and 43% Ba, and the highest one's 67% F and 32% Sc.", "The structure's symmetry forbids piezoelectricity."]}, "run_times": {"this_property": ["r²SCAN DFPT Γ-point phonons, permittivity and Born charges with their ground state (34 atoms, 16 k-points, further k-points of its own for the field's response): 66 s on 16 vCPUs (AMD EPYC)."]}}